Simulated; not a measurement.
{"material": "Mg₀.₁₈₇₅Zn₀.₈₁₂₅O/ZnO on Cd₀.₀₆₂₅Zn₀.₉₃₇₅O(0001)", "family": "junctions of wurtzite nitrides and oxides", "design": {"substrate": "Cd0.0625Zn0.9375O", "face": "0001", "first": "Mg0.1875Zn0.8125O", "second": "ZnO"}, "junction": "Mg₀.₁₈₇₅Zn₀.₈₁₂₅O/ZnO on Cd₀.₀₆₂₅Zn₀.₉₃₇₅O(0001)", "substrate": "Cd0.0625Zn0.9375O", "face": "0001", "method": "VASP. Each layer is strained to the substrate's lattice and relaxed in r²SCAN+rVV10. Its band edges are HSE06's, plus the shift that spin–orbit coupling gives the valence edge in r²SCAN. A superlattice of the two, relaxed in r²SCAN, lines them up. An alloy's conduction edge is the centre of its lowest unfolded valley.", "check_against_measurements": {"summary": "Against ten measured wurtzite junctions, all with GaN or ZnO as one side, changes in the barrier for holes were worse than predicting none. That comes from ScAlN on GaN, which missed a second-hand value (Jin et al., 2020, as quoted by Lonergan et al., 2026) by 0.79 eV. Our DFT code gives the same barrier within 0.01, and the cause is unchecked. Scandium was left out of these rules after that was seen. The other nine missed by 0.07 on average, where their measured barriers average only 0.11 and none is over 0.25, so they miss the bar too. Of four barriers for electrons, two came out at about half the measured value, and one at over twice it. Larger barriers are unchecked, and the gaps weren't scored.", "properties": {"barrier for electrons": {"bar": "missed, with only four measured junctions against the six needed, which were 0.18 eV off on barriers that average 0.33", "least_change_taken_as_resolved": "0.35 eV"}, "barrier for holes": {"bar": "missed, with an error in a change of 0.25 eV, or 0.09 without one junction with scandium, where predicting no change has 0.17 and the bar is half of that", "least_change_taken_as_resolved": "0.35 eV"}}, "failed": {"barrier for holes, counting one junction with scandium, which was then left out of the family": "an error in a change of 0.25 eV, against a bar of 0.09 and 0.17 for predicting no change"}}, "limits": "The atoms are at rest and the interfaces abrupt. Each layer is taken as coherent and uniform, whether or not it could be grown so. This method's gaps are mostly too small, by up to about 0.3 eV in cubic III–V compounds, 0.5 in cubic II–VI ones and 0.9 in ZnO, so it can close a narrow gap that is really open. On this polar face the layers' polarisation gives them fields. The barriers are the steps at the interfaces, without those. An alloy's small cell can split its top valence bands without any strain, which lifts its valence edge. The small cell also mixes the valleys, so the conduction edge can lie 0.3 eV above the cell's lowest level, and is then uncertain by about 0.1. The line-up is the mean over two cuts of the alloy's cell, of which the first is shown.", "definition": "A barrier is the step in energy that a carrier meets in passing from the first layer into the second, as the mean of the superlattice's two interfaces. For electrons it is the second layer's conduction edge less the first's, and for holes the first layer's valence edge less the second's.", "barriers_eV": {"HSE06": {"electrons": -0.265, "holes": -0.123}, "HSE06 with spin–orbit coupling": {"electrons": -0.265, "holes": -0.124}}, "alignment_as_calculated": "of type I, with both carriers in the second layer, though its smaller barrier is near enough to zero for the method's error to change the type", "fields_along_0001_in_the_superlattices_layers_MV_per_cm": [0.5, -0.4], "first_layer": {"material": "Mg0.1875Zn0.8125O", "cell": "one special quasirandom structure of 32 atoms", "unstrained_a_by_Vegards_law_A": 3.229, "mean_strain_in_plane_percent": 0.68, "strain_along_growth_axis_percent": -1.04, "mean_tensile_stress_in_plane_GPa": 0.8, "mean_bond_lengths_A": {"Mg–O": 1.962, "Zn–O": 1.975}, "band_gap_eV": {"HSE06": 2.884, "HSE06 with spin–orbit coupling": 2.865}, "HSE06_valleys_above_conduction_edge_eV": {"Γ": [0.0], "U": [4.63, 4.61, 4.63], "M": [5.17, 5.14, 5.17], "K": [6.51]}, "r2SCAN_splitting_of_top_two_valence_bands_by_strain_and_the_cells_low_symmetry_eV": 0.037, "structure_before_relaxing": {"cell_A": [[6.502, 0.0, 0.0], [-3.251, 5.631, 0.0], [0.0, 0.0, 10.38]], "symbols": ["Mg", "O", "Zn", "O", "Zn", "O", "Zn", "O", "Zn", "O", "Zn", "O", "Zn", "O", "Zn", "O", "Mg", "O", "Zn", "O", "Zn", "O", "Zn", "O", "Zn", "O", "Mg", "O", "Zn", "O", "Zn", "O"], "positions_A": [[-0.0, 1.877, 1.297], [-0.0, 1.877, 3.244], [1.626, 0.938, 3.892], [1.626, 0.938, 0.649], [-0.0, 1.877, 6.487], [-0.0, 1.877, 8.433], [1.626, 0.938, 9.082], [1.626, 0.938, 5.839], [-1.626, 4.692, 1.297], [-1.626, 4.692, 3.244], [-0.0, 3.754, 3.892], [-0.0, 3.754, 0.649], [-1.626, 4.692, 6.487], [-1.626, 4.692, 8.433], [-0.0, 3.754, 9.082], [-0.0, 3.754, 5.839], [3.251, 1.877, 1.297], [3.251, 1.877, 3.244], [4.876, 0.938, 3.892], [4.876, 0.938, 0.649], [3.251, 1.877, 6.487], [3.251, 1.877, 8.433], [4.876, 0.938, 9.082], [4.876, 0.938, 5.839], [1.626, 4.692, 1.297], [1.626, 4.692, 3.244], [3.251, 3.754, 3.892], [3.251, 3.754, 0.649], [1.626, 4.692, 6.487], [1.626, 4.692, 8.433], [3.251, 3.754, 9.082], [3.251, 3.754, 5.839]]}, "structure_after_relaxing": {"cell_A": [[6.502, 0.0, 0.0], [-3.251, 5.631, 0.0], [0.0, 0.0, 10.313]], "symbols": ["Mg", "O", "Zn", "O", "Zn", "O", "Zn", "O", "Zn", "O", "Zn", "O", "Zn", "O", "Zn", "O", "Mg", "O", "Zn", "O", "Zn", "O", "Zn", "O", "Zn", "O", "Mg", "O", "Zn", "O", "Zn", "O"], "positions_A": [[-0.0, 1.853, 1.251], [0.0, 1.877, 3.225], [1.637, 0.949, 3.843], [1.625, 0.936, 0.669], [0.0, 1.882, 6.425], [0.0, 1.877, 8.41], [1.624, 0.93, 9.003], [1.629, 0.945, 5.828], [-1.618, 4.695, 1.264], [-1.631, 4.697, 3.251], [0.0, 3.758, 3.837], [-0.0, 3.733, 0.673], [-1.63, 4.694, 6.42], [-1.628, 4.688, 8.401], [-0.0, 3.76, 9.006], [0.0, 3.757, 5.823], [3.251, 1.85, 1.249], [3.251, 1.895, 3.221], [4.865, 0.949, 3.843], [4.876, 0.936, 0.669], [3.251, 1.89, 6.438], [3.251, 1.881, 8.42], [4.878, 0.929, 9.003], [4.874, 0.945, 5.828], [1.617, 4.695, 1.264], [1.631, 4.697, 3.251], [3.251, 3.759, 3.837], [3.251, 3.736, 0.692], [1.63, 4.693, 6.42], [1.628, 4.688, 8.401], [3.251, 3.762, 9.024], [3.251, 3.757, 5.806]]}}, "second_layer": {"material": "ZnO", "cell": "four atoms", "unstrained_a_by_Vegards_law_A": 3.228, "mean_strain_in_plane_percent": 0.71, "strain_along_growth_axis_percent": -0.82, "mean_tensile_stress_in_plane_GPa": 1.3, "mean_bond_lengths_A": {"Zn–O": 1.974}, "band_gap_eV": {"HSE06": 2.496, "HSE06 with spin–orbit coupling": 2.476}, "HSE06_valleys_above_conduction_edge_eV": {"Γ": [0.0], "U": [4.83, 4.83, 4.83], "M": [5.31, 5.31, 5.31], "K": [7.0]}, "r2SCAN_splitting_of_top_two_valence_bands_eV": 0.038, "structure_before_relaxing": {"cell_A": [[3.251, 0.0, 0.0], [-1.626, 2.815, 0.0], [0.0, 0.0, 5.192]], "symbols": ["Zn", "O", "Zn", "O"], "positions_A": [[-0.0, 1.877, 1.298], [-0.0, 1.877, 3.245], [1.626, 0.938, 3.894], [1.626, 0.938, 0.649]]}, "structure_after_relaxing": {"cell_A": [[3.251, 0.0, 0.0], [-1.626, 2.815, 0.0], [0.0, 0.0, 5.171]], "symbols": ["Zn", "O", "Zn", "O"], "positions_A": [[-0.0, 1.877, 1.272], [0.0, 1.877, 3.253], [1.626, 0.938, 3.858], [1.625, 0.938, 0.667]]}}, "superlattice_before_relaxing": {"cell_A": [[6.502, 0.0, 0.0], [-3.251, 5.631, 0.0], [0.0, 0.0, 30.983]], "symbols": ["Mg", "O", "Zn", "O", "Zn", "O", "Zn", "O", "Zn", "O", "Zn", "O", "Zn", "O", "Zn", "O", "Mg", "O", "Zn", "O", "Zn", "O", "Zn", "O", "Zn", "O", "Mg", "O", "Zn", "O", "Zn", "O", "Mg", "O", "Zn", "O", "Zn", "O", "Zn", "O", "Mg", "O", "Zn", "O", "Zn", "O", "Mg", "O", "Zn", "O", "Zn", "O", "Zn", "O", "Zn", "O", "Zn", "O", "Zn", "O", "Zn", "O", "Zn", "O", "Zn", "O", "Zn", "O", "Zn", "O", "Zn", "O", "Zn", "O", "Zn", "O", "Zn", "O", "Zn", "O", "Zn", "O", "Zn", "O", "Zn", "O", "Zn", "O", "Zn", "O", "Zn", "O", "Zn", "O", "Zn", "O"], "positions_A": [[-0.0, 1.853, 1.251], [-0.0, 1.877, 3.225], [1.637, 0.949, 3.843], [1.625, 0.936, 0.669], [0.0, 1.882, 6.425], [0.0, 1.877, 8.41], [1.624, 0.93, 9.003], [1.629, 0.945, 5.828], [-1.618, 4.695, 1.264], [-1.631, 4.697, 3.251], [0.0, 3.758, 3.837], [-0.0, 3.733, 0.673], [-1.63, 4.694, 6.42], [-1.628, 4.688, 8.401], [-0.0, 3.76, 9.006], [0.0, 3.757, 5.823], [3.251, 1.85, 1.249], [3.251, 1.895, 3.221], [4.865, 0.949, 3.843], [4.876, 0.936, 0.669], [3.251, 1.89, 6.438], [3.251, 1.881, 8.42], [4.878, 0.929, 9.003], [4.874, 0.945, 5.828], [1.617, 4.695, 1.264], [1.631, 4.697, 3.251], [3.251, 3.759, 3.837], [3.251, 3.736, 0.692], [1.63, 4.693, 6.42], [1.628, 4.688, 8.401], [3.251, 3.762, 9.024], [3.251, 3.757, 5.806], [-0.0, 1.853, 11.564], [-0.0, 1.877, 13.538], [1.637, 0.949, 14.157], [1.625, 0.936, 10.982], [-1.618, 4.695, 11.577], [-1.631, 4.697, 13.564], [0.0, 3.758, 14.15], [-0.0, 3.733, 10.986], [3.251, 1.85, 11.562], [3.251, 1.895, 13.534], [4.865, 0.949, 14.157], [4.876, 0.936, 10.982], [1.617, 4.695, 11.577], [1.631, 4.697, 13.564], [3.251, 3.759, 14.15], [3.251, 3.736, 11.005], [-0.0, 1.877, 16.742], [0.0, 1.877, 18.722], [1.626, 0.938, 19.327], [1.625, 0.938, 16.137], [-0.0, 1.877, 21.913], [0.0, 1.877, 23.894], [1.626, 0.938, 24.498], [1.625, 0.938, 21.308], [-0.0, 1.877, 27.084], [0.0, 1.877, 29.065], [1.626, 0.938, 29.67], [1.625, 0.938, 26.479], [-1.626, 4.692, 16.742], [-1.625, 4.692, 18.722], [0.0, 3.754, 19.327], [-0.0, 3.754, 16.137], [-1.626, 4.692, 21.913], [-1.625, 4.692, 23.894], [0.0, 3.754, 24.498], [-0.0, 3.754, 21.308], [-1.626, 4.692, 27.084], [-1.625, 4.692, 29.065], [0.0, 3.754, 29.67], [-0.0, 3.754, 26.479], [3.251, 1.877, 16.742], [3.251, 1.877, 18.722], [4.876, 0.938, 19.327], [4.876, 0.938, 16.137], [3.251, 1.877, 21.913], [3.251, 1.877, 23.894], [4.876, 0.938, 24.498], [4.876, 0.938, 21.308], [3.251, 1.877, 27.084], [3.251, 1.877, 29.065], [4.876, 0.938, 29.67], [4.876, 0.938, 26.479], [1.626, 4.692, 16.742], [1.626, 4.692, 18.722], [3.251, 3.754, 19.327], [3.251, 3.754, 16.137], [1.626, 4.692, 21.913], [1.626, 4.692, 23.894], [3.251, 3.754, 24.498], [3.251, 3.754, 21.308], [1.626, 4.692, 27.084], [1.626, 4.692, 29.065], [3.251, 3.754, 29.67], [3.251, 3.754, 26.479]]}, "superlattice_after_relaxing": {"cell_A": [[6.502, 0.0, 0.0], [-3.251, 5.631, 0.0], [0.0, 0.0, 30.983]], "symbols": ["Mg", "O", "Zn", "O", "Zn", "O", "Zn", "O", "Zn", "O", "Zn", "O", "Zn", "O", "Zn", "O", "Mg", "O", "Zn", "O", "Zn", "O", "Zn", "O", "Zn", "O", "Mg", "O", "Zn", "O", "Zn", "O", "Mg", "O", "Zn", "O", "Zn", "O", "Zn", "O", "Mg", "O", "Zn", "O", "Zn", "O", "Mg", "O", "Zn", "O", "Zn", "O", "Zn", "O", "Zn", "O", "Zn", "O", "Zn", "O", "Zn", "O", "Zn", "O", "Zn", "O", "Zn", "O", "Zn", "O", "Zn", "O", "Zn", "O", "Zn", "O", "Zn", "O", "Zn", "O", "Zn", "O", "Zn", "O", "Zn", "O", "Zn", "O", "Zn", "O", "Zn", "O", "Zn", "O", "Zn", "O"], "positions_A": [[-0.0, 1.863, 1.257], [-0.0, 1.878, 3.222], [1.636, 0.946, 3.839], [1.624, 0.947, 0.671], [-0.0, 1.881, 6.423], [-0.0, 1.877, 8.409], [1.624, 0.93, 9.007], [1.628, 0.945, 5.823], [-1.621, 4.699, 1.258], [-1.636, 4.693, 3.246], [-0.0, 3.759, 3.833], [-0.0, 3.736, 0.671], [-1.631, 4.693, 6.419], [-1.628, 4.689, 8.399], [-0.0, 3.759, 9.007], [-0.0, 3.757, 5.82], [3.251, 1.856, 1.252], [3.251, 1.896, 3.217], [4.865, 0.946, 3.839], [4.878, 0.947, 0.671], [3.251, 1.89, 6.432], [3.251, 1.879, 8.415], [4.877, 0.93, 9.007], [4.874, 0.945, 5.823], [1.621, 4.699, 1.258], [1.635, 4.693, 3.246], [3.251, 3.756, 3.834], [3.251, 3.735, 0.683], [1.63, 4.693, 6.419], [1.628, 4.689, 8.399], [3.251, 3.76, 9.02], [3.251, 3.756, 5.798], [-0.0, 1.862, 11.569], [-0.0, 1.875, 13.534], [1.635, 0.943, 14.153], [1.624, 0.945, 10.987], [-1.62, 4.698, 11.578], [-1.636, 4.689, 13.563], [-0.0, 3.755, 14.149], [-0.0, 3.736, 10.987], [3.251, 1.854, 11.567], [3.251, 1.893, 13.532], [4.866, 0.943, 14.153], [4.878, 0.945, 10.987], [1.62, 4.698, 11.578], [1.635, 4.689, 13.563], [3.251, 3.752, 14.151], [3.251, 3.735, 11.001], [-0.0, 1.878, 16.738], [-0.0, 1.877, 18.721], [1.625, 0.939, 19.326], [1.627, 0.94, 16.136], [0.0, 1.877, 21.913], [0.0, 1.876, 23.896], [1.626, 0.938, 24.501], [1.625, 0.939, 21.309], [0.0, 1.875, 27.09], [0.0, 1.875, 29.075], [1.625, 0.93, 29.675], [1.626, 0.937, 26.485], [-1.63, 4.69, 16.739], [-1.626, 4.693, 18.721], [-0.0, 3.755, 19.325], [-0.0, 3.754, 16.135], [-1.625, 4.693, 21.913], [-1.625, 4.692, 23.897], [0.0, 3.753, 24.5], [0.0, 3.754, 21.309], [-1.626, 4.69, 27.085], [-1.627, 4.688, 29.067], [0.0, 3.757, 29.674], [0.0, 3.751, 26.483], [3.251, 1.884, 16.743], [3.251, 1.879, 18.724], [4.877, 0.939, 19.326], [4.875, 0.94, 16.136], [3.251, 1.877, 21.913], [3.251, 1.876, 23.896], [4.877, 0.938, 24.501], [4.877, 0.939, 21.309], [3.251, 1.875, 27.092], [3.251, 1.876, 29.079], [4.878, 0.93, 29.675], [4.876, 0.938, 26.485], [1.63, 4.69, 16.739], [1.626, 4.693, 18.721], [3.251, 3.755, 19.327], [3.251, 3.754, 16.116], [1.625, 4.693, 21.913], [1.626, 4.692, 23.897], [3.251, 3.753, 24.5], [3.251, 3.754, 21.31], [1.626, 4.69, 27.085], [1.627, 4.688, 29.067], [3.251, 3.757, 29.681], [3.251, 3.75, 26.483]]}, "run_times": ["r²SCAN+rVV10 relaxation of a strained layer in VASP, 2 runs (4 to 32 atoms): 198 to 2,054 s each on 16 vCPUs (AMD EPYC).", "r²SCAN and HSE06 levels of a strained layer in VASP, 2 runs (4 to 32 atoms): 323 to 4,242 s each on 16 vCPUs (AMD EPYC).", "r²SCAN levels of a strained layer, without and with spin–orbit coupling, in VASP, 2 runs (4 to 32 atoms): 84 to 948 s each on 16 vCPUs (AMD EPYC).", "r²SCAN relaxation of the superlattice in VASP, 2 runs (96 atoms): 795 to 1,420 s each on 60 vCPUs (AMD EPYC)."]}